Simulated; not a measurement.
{"formula": "K2InAs2", "space_group": "C2/m", "property": "band gap", "method": {"name": "HSE06, without phonons or spin–orbit coupling, but for the values that name the coupling", "program": "dft", "known_error": "In our tests on 27 semiconductors to which it gave under 1 eV, HSE06 missed the measured gap by 0.2 eV on average."}, "notes": ["HSE06's band edges were sought on its k-mesh, at points where the ground state's bands lie at or near their edges, and where its own levels pointed to a narrower gap. So a place that symmetry doesn't fix is usually taken from those bands, and is only rough.", "The change that spin–orbit coupling makes to the gap is from HSE06 made self-consistent with it.", "Coordinates of k are in the reciprocal axes of the conventional cell."], "caution": "Some of these results are doubtful; see the notes after them.", "structure": {"cell": {"a": 13.557, "b": 4.594, "c": 10.927, "beta": 119.76}, "sites": [["K", "4i", 0.0159, 0, 0.1686], ["K", "4i", 0.1673, 0, 0.5855], ["In", "4i", 0.303, 0, 0.1478], ["As", "4i", 0.3299, 0, 0.9181], ["As", "4i", 0.4933, 0, 0.612]], "relaxed_in": "r²SCAN+rVV10", "starting_structure": "a calculated one from the Alexandria database"}, "values": {"band_gap_eV": 0.1, "gap_type": "indirect, but nearly direct", "valence_top_at": "Γ", "conduction_bottom_at": "near k = (0.16, 0, −0.33)", "least_direct_gap_eV": 0.12, "least_direct_gap_at": "near k = (0.16, 0, −0.33)", "band_gap_with_spin_orbit_eV": 0.11, "least_direct_gap_with_spin_orbit_eV": 0.13}, "ground_state": {"method": "r²SCAN+rVV10", "program": "dft", "energy_above_hull_meV_per_atom": 58, "band_gap_eV": 0.0, "magnetic_order": "none"}, "notes_on_the_results": {"notes": ["At their nearest, the two edges' k-points lie 0.19 Å⁻¹ apart.", "In so narrow a gap the coupling may have inverted the bands, which this calculation doesn't check.", "The remaining notes are on the crystal's structure and ground state.", "The ground state's bands, in r²SCAN+rVV10, touch or overlap only slightly, and that functional can close a real gap."]}, "run_times": {"this_property": ["HSE06 single point with band energies, 12 runs (10 atoms): from 13 s (24 k-points, bands at 5 k-points) to 48 s (36 k-points, bands at 15 k-points) on 16 vCPUs (Intel Xeon), summing to 6.2 min.", "r²SCAN+SOC single point with band energies (10 atoms, 108 k-points, with a search for the band edges over many further k-points): 62 s on 16 vCPUs (Intel Xeon).", "HSE06+SOC single point with band energies, 3 runs (10 atoms, 36 k-points): from 2.2 min (bands at 3 k-points) to 2.7 min (bands at 14 k-points) on 32 vCPUs (Intel Xeon), summing to 7.5 min.", "r²SCAN single point (10 atoms, 30 k-points): 10 s on 4 vCPUs (Intel Xeon).", "r²SCAN single point (10 atoms, 300 k-points): 20 s on 16 vCPUs (Intel Xeon).", "r²SCAN single point with band energies, 2 runs (10 atoms, 160 k-points): 11 s (bands at 30 k-points) and 19 s (bands at 241 k-points) on 16 vCPUs (Intel Xeon).", "r²SCAN single point with band energies (10 atoms, 160 k-points, bands at 15 k-points): 16 s on 4 vCPUs (Intel Xeon).", "Together these used 6.2 vCPU-hours."]}}